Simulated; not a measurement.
{"formula": "Be2GeO4", "space_group": "R-3", "property": "refractive index and optical absorption", "method": {"name": "r²SCAN by independent particles, moved to HSE06's gap, without excitons, local fields, phonons or spin–orbit coupling", "program": "dft", "known_error": "In our tests on 54 crystals with direct gaps over 1.2 eV, it missed the refractive index measured below the gap by 3% on average, while Abbe numbers were about a quarter too high, and absorption near the edge was often only half the measured."}, "notes": ["The onsets share the error of HSE06's gap. In our tests on 19 crystals other than halides to which it gave over 6 eV, HSE06 missed the measured gap, mostly an edge of absorption, by 0.65 eV on average, and was usually too narrow.", "The remaining notes are on the crystal's structure and ground state.", "The gap in r²SCAN is typically 20 to 30% too narrow, by our tests."], "structure": {"cell": {"a": 12.751, "c": 8.436}, "sites": [["Be", "18f", 0.0146, 0.2086, 0.4156], ["Be", "18f", 0.02, 0.2138, 0.085], ["Ge", "18f", 0.0182, 0.2129, 0.7502], ["O", "18f", 0.0021, 0.6612, 0.2499], ["O", "18f", 0.0811, 0.2059, 0.25], ["O", "18f", 0.0897, 0.2098, 0.5746], ["O", "18f", 0.0946, 0.2136, 0.9247]], "relaxed_in": "r²SCAN", "starting_structure": "a calculated one from the Materials Project"}, "values": {"refractive_index_at_long_wavelengths": 1.69, "electronic_permittivity": 2.85, "refractive_index_at_589_nm": 1.7, "refractive_index_at_589_nm_by_polarisation": {"across c": 1.7, "along c": 1.71}, "birefringence_at_long_wavelengths": 0.015, "birefringence_at_589_nm": 0.015, "abbe_number": 71, "onset_of_direct_absorption_at_1_per_μm_eV": 6.4, "onset_above_band_gap_eV": 0.19, "onset_of_direct_absorption_at_10_per_μm_eV": 7.27, "direct_absorption_at_589_nm_per_μm": 0, "efficiency_of_an_ideal_solar_cell_0.5_μm_thick_by_direct_absorption_percent": 0.0}, "measured": ["Measured: refractive index 1.72 (powder, at 589 nm, in the basal plane, grain immersion in white light)."], "ground_state": {"method": "r²SCAN", "program": "dft", "energy_above_hull_meV_per_atom": 0, "magnetic_order": "none"}, "notes_on_the_results": {"notes": ["Every transition is moved up by 1.26 eV, which makes the least direct gap 6.22 eV, as in HSE06. That is also its band gap.", "The transition across r²SCAN's least direct gap, at Γ, is forbidden or nearly so: its Kane energy 2|p|²/m is under 0.01 eV. The first transition at that point whose mean Kane energy is 1 eV or more lies 0.13 eV higher.", "Some polarisation reaches 1 per μm at 6.35 eV, and at 6.95 eV all of them do, a spread of 0.60 eV. By axis, it is first reached at 6.95 eV across c and 6.35 eV along c.", "Up to 13 eV, the mean ε₂, smoothed by 0.1 eV, has a peak of 1.6 at 9.0 eV."]}, "run_times": {"this_property": ["HSE06 single point with band energies (42 atoms, 3×3×3 k-mesh, bands at 3 k-points): 38 s on 16 vCPUs (AMD EPYC).", "r²SCAN single point with independent-particle optics (42 atoms, 54 k-points, 225 bands, k·p interpolation between the k-points): 40 s on 16 vCPUs (Intel Xeon).", "r²SCAN single point with independent-particle optics (42 atoms, 54 k-points, 1 k-point for the optics, 68 empty bands): 23 s on 16 vCPUs (Intel Xeon).", "Together these used 27 vCPU-minutes."]}}